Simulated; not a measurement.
{"formula": "VO2", "space_group": "P2_1/c", "property": "lattice thermal conductivity", "of": {"temperature_K": 600}, "method": {"name": "the phonons' Boltzmann equation with three-phonon, four-phonon and isotope scattering but none by spins, and wave-like tunnelling between branches, on forces from r²SCAN+U", "program": "The DFT code, phono3py 4.13 and FourPhonon 1.3, with our own scripts for the force constants", "known_error": "In our tests near 300 K, some in PBEsol, crystals that were too anharmonic for this method or had imaginary modes came out at 0.3 to 4 times the measured value."}, "notes": ["Wavevectors q are in the reciprocal axes of the conventional cell.", "The remaining notes are on the crystal's structure and ground state.", "r²SCAN+U can choose the wrong magnetic order, or give one to a crystal that really has none.", "A U can give moments to a compound with one d electron that really has none, as it does the metal SrVO₃, and VO₂, whose ions really pair."], "caution": "Some of these results are doubtful; see the notes after them.", "values": {"conductivity_W_per_m_K": null}, "structure": {"cell": {"a": 5.362, "b": 4.458, "c": 5.351, "beta": 111.95}, "sites": [["V", "4e", 0.2482, 0.01, 0.2363], ["O", "4e", 0.1021, 0.7019, 0.4053], ["O", "4e", 0.4018, 0.2006, 0.6085]], "relaxed_in": "r²SCAN+U (U = 1 eV on V)", "starting_structure": "a measured one from the Crystallography Open Database"}, "ground_state": {"method": "r²SCAN+U", "program": "dft", "energy_above_hull_meV_per_atom": 0, "magnetic_order": "ferromagnetic", "kind_of_order_is_decided_in_this_method": false}, "notes_on_the_results": {"notes": ["The conductivity isn't settled, since at 600 K the calculated widths of its phonons are on average 9.9% of their frequencies, and we trust this perturbation theory only up to 8%. The fitted force constants give no imaginary phonon.", "The solution itself came to 3.28 W/(m K), as a mean over directions. That and the figures below may be far off, and count as no values. In our tests, crystals that were too anharmonic mostly came out at 0.4 to 0.9 times their measured conductivities, but CuI at 4 times. The force constants were fitted to the forces in 116 randomly displaced supercells, with Born charges found by perturbation theory with PBEsol+U, on the crystal as relaxed in that.", "By direction, the solution came to 3.47 W/(m K) along a, 2.99 along b and 3.20 along c, and its principal values are 2.99, 3.15 and 3.71. The lowest lies along b.", "The forces are those of its ferromagnetic order at 0 K. Heat that the spins carry is left out, and so is their scattering of phonons. In our test at 300 K, MnF₂, MnO and MnTe, and NiO and Fe₂O₃ with a U, came out at 0.7 to 1.4 times their measured conductivities, but Cr₂O₃ at 3.4 times.", "The heat capacity is 3.86 MJ/(m³ K). In displacements as large as classical thermal motion's, the cubic forces are 21% of the harmonic ones. The strongest bonds set that figure, which says little of a loosely held atom. Over all the modes, most of which carry little heat, the phonons' widths are on average 9.9% of their frequencies. Four-phonon collisions make 20% of the scattering of those that carry the heat.", "Half of the heat is carried by phonons below 144 cm⁻¹, and nine tenths below 341, in a spectrum that reaches 806. Half is carried by free paths of over 1.5 nm, in modes that hold 3.0% of the heat capacity. Half is carried by phonons that are faster than 4.0 km/s, and half by those that live longer than 0.42 ps. These medians follow whichever modes still carry the heat, so more scattering can raise them.", "By frequency, in steps of 50 cm⁻¹ from zero, the shares of the heat are 12, 24, 16, 11, 12, 10, 6, 3 and 2%, with 4% above 450. By branch, counted from the lowest at each wavevector, the first 6 carry 22, 15, 15, 4, 4 and 3%, and the other 30 together 37%.", "These are the 8 modes with the largest shares of the heat on this mesh of 729 wavevectors, each with its number of equivalent wavevectors, its frequency, speed and lifetime, and their joint share: branch 1 at q = (1/9, 0, 0), ×2, 35 cm⁻¹, 4.8 km/s, 13 ps, 2.7%; branch 1 at q = (0, 0, 1/9), ×2, 33 cm⁻¹, 4.8 km/s, 11 ps, 2.2%; branch 3 at q = (0, 0, 1/9), ×2, 66 cm⁻¹, 8.8 km/s, 2.9 ps, 1.9%; branch 3 at q = (1/9, 0, 0), ×2, 67 cm⁻¹, 8.8 km/s, 2.6 ps, 1.8%; branch 3 at q = (0, 1/9, 0), ×2, 65 cm⁻¹, 7.8 km/s, 2.6 ps, 1.7%; branch 1 at q = (1/9, 0, −1/9), ×2, 43 cm⁻¹, 4.8 km/s, 8.0 ps, 1.7%; branch 3 at q = (1/9, 0, −1/9), ×2, 67 cm⁻¹, 7.9 km/s, 2.9 ps, 1.6%; branch 1 at q = (0, 1/9, 1/9), ×4, 47 cm⁻¹, 4.1 km/s, 4.5 ps, 1.3%. The modes nearest Γ also stand for the longer waves that the mesh misses, so their shares, and those of the lowest frequencies, depend on the mesh. The four-phonon rates are sampled at random, so the lifetime and share of a mode that is scattered mostly that way can be far off.", "It would be 15% higher without four-phonon scattering, the same with one isotope of each element, and the same by relaxation times, which treat every collision as resisting the flow. Tunnelling between modes gives 43% of it, or 1.4 W/(m K), which is left out of the shares of the heat above. Tunnelling isn't calculated again for any figure in grains, with one isotope or without four-phonon scattering. Our own correction for the longest sound waves, which phono3py's mesh samples poorly, gives 6% of the conductivity. In grains of 100 nm, whose walls scatter every phonon, it is 3.15 W/(m K), or 96% as much.", "At 600 K its phonons are strongly damped. Heat then also shifts their frequencies, which is left out, and can change the value by a third or more.", "A separate calculation of its harmonic spectrum, by frozen waves, found no imaginary mode at its own wavevectors.", "The remaining notes are on the crystal's structure and ground state.", "The magnetic order is undecided, since the lowest states are too close to rank with confidence.", "The gap depends on the order: in r²SCAN+U and on the same k-points, another state, with opposed spins and no net moment, has a gap that is 0.41 eV wider."]}, "run_times": {"this_property": ["Drawing of randomly displaced supercells: 1 s on 4 vCPUs (AMD EPYC).", "r²SCAN+U single point, 122 runs (spin-polarised): from 23 s (36 atoms, 18 k-points) to 8.1 min (60 atoms, 36 k-points) on 16 vCPUs, summing to 2.9 h.", "PBEsol+U single point, 4 runs (12 atoms, spin-polarised): from 4 s (60 k-points, light settings) to 8 s (72 k-points) on 4 vCPUs (AMD EPYC), summing to 25 s.", "PBEsol+U single point (12 atoms, 480 k-points, spin-polarised): 16 s on 16 vCPUs (AMD EPYC).", "PBEsol+U search for the lowest filling of the orbitals, 2 runs (12 atoms, 24 k-points, spin-polarised, light settings): 3 to 23 s each on 4 vCPUs (AMD EPYC).", "PBEsol+U relaxation, 3 runs (12 atoms, spin-polarised): from 19 s (160 k-points, 4 steps) to 33 s (160 k-points, 10 steps) on 16 vCPUs (AMD EPYC), summing to 71 s.", "PBEsol+U single point with band energies, 3 runs (12 atoms, 350 k-points, spin-polarised): from 9 s (bands at 17 k-points) to 23 s (bands at 310 k-points) on 16 vCPUs, summing to 43 s.", "PBEsol+U DFPT permittivity and Born charges with their ground state (12 atoms, 350 k-points, 480-point k-mesh for the field's response in a reduced basis, spin-polarised): 3.6 min on 16 vCPUs (AMD EPYC).", "phono3py and FourPhonon, phonon Boltzmann transport with three-phonon scattering and randomly sampled four-phonon processes, after a fit of force constants to given forces (12 atoms, 729 three-phonon q-points): 5.9 min on 16 vCPUs (Intel Xeon).", "Together these used 50 vCPU-hours."]}}